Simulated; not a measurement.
{"material": "amorphous SiO₂/largely crystalline HfO₂ with an oxide layer of 50% Ba and 50% Te", "family": "dipole layers between amorphous silica and largely crystalline hafnia", "design": {"dopant": "Te", "codopant": "Ba", "share": 50}, "added_cations_1e14_per_cm2": {"Ba": 3.63, "Te": 3.63}, "method": "Learned potentials made this structure. NEP89 quenched the two films, and PET-MAD relaxed them, and then, with every mass set to 25 u, melted the middle of the stack at 5000 K, held it at 3200 K for 4.5 ps, cooled it to 1400 K in 9 ps and then to 100 K, and relaxed it. r²SCAN at 500 eV (PAW, Γ point, dipole correction) then relaxed it for up to 12 steps, towards 0.12 eV/Å. Atoms tagged 0 stayed where the potentials put them, and those tagged 2 moved as one body. The undoped stacks' and crystalline oxides' values were calculated beforehand in the DFT code, with the same PAW files. A threshold shift is the vacuum step of a blank, which is the same stack with a layer of HfO₂, less this stack's.", "check_against_measurements": "This method missed its check: for six elements, differences between mean shifts were 0.32 V off, where 0.25 was allowed and predicting no change gives 0.44. That supports a large change's direction, and not its size. The other quantities are unchecked. No measured shift was compared for Ba. No measured shift was compared for Te.", "limits": "There is no silicon channel, gate metal or fixed charge, and the layer was put at the interface by hand. The potentials have no explicit long-range electrostatics. PET-MAD's energies favour large dipoles more than r²SCAN's do, so it probably exaggerates differences between layers. The slab's free faces can set its gap. The melt's height is fixed by an assumed volume for each oxide, which the added thickness mostly repeats.", "note": "This is one small glass. Its step scatters from glass to glass by 0.6 to 1.2 V, depending on the layer, so only the mean of many is a prediction. A state's shares are as the DFT code divides it among the atoms, and another division would give other shares.", "zero_of_the_shifts": "The blank only adds HfO₂ to HfO₂, which should shift nothing, yet its vacuum step lies 0.26 ± 0.05 V from that of the stack with no layer, for an unknown cause. So the zero of these shifts is unsure by about that much, and those from the blank were mostly more negative than the measured ones.", "threshold_shift_of_all_cells_V": {"mean": -1.042, "standard_error": 0.08, "cells": 127, "mean_from_the_stack_with_no_layer": -0.766}, "r2SCAN": {"vacuum_step_hafnia_less_silica_eV": -0.155, "slab_gap_eV": 4.165, "highest_filled_state_shares": {"O": 0.93, "Si": 0.0, "Hf": 0.04, "Te": 0.02, "Ba": 0.0}, "lowest_empty_state_shares": {"O": 0.51, "Si": 0.01, "Hf": 0.09, "Te": 0.38, "Ba": 0.02}, "threshold_shift_V": -0.619, "largest_force_left_eV_per_angstrom": 0.159, "dopants": {"Ba": {"effective_coordination_number": 4.96, "oxygen_bond_angstrom": 2.689, "share_of_its_oxygens_on_Si": 0.37, "share_of_its_oxygens_on_Hf": 0.47}, "Te": {"effective_coordination_number": 3.31, "oxygen_bond_angstrom": 1.924, "share_of_its_oxygens_on_Si": 0.08, "share_of_its_oxygens_on_Hf": 0.58}}, "Si_O_Si_bridges": 46, "oxygens_on_one_Si": 4, "O_O_bonds": 0}, "structure_from_the_learned_potentials": {"cell_angstrom": [10.5, 10.5, 30.0], "elements": "O O O O O O Si O O O O Si O Si O O O O O O Si Si O O O Si O O Si Si O O Si O O O Si Si O O O Si O Si O Si O O O O O Si Si Si O O Si Si O Si O Si O Si O O O Si O O O Si O O O Hf O O O Hf Hf Hf O O O Hf Hf O O O O O O O O O O O Hf O O Hf O Hf O Hf O O Hf Hf O O Hf O O Hf Hf Hf O O O O O Hf Hf Hf O O O O O O Hf O O O Hf Hf O O Hf Hf O O O O O Te Te O Ba O O O Te O Ba O Te O O O Ba Ba", "tags": "10001101011011010100010001101011110100110100101110011000110110110010001012112222121121221212222111111221211221212112211222212111121221121112221211111111111111111111", "positions_angstrom": [[10.425, 4.666, 12.84], [0.661, 9.747, 8.245], [6.392, 0.08, 5.981], [7.056, 6.276, 7.87], [9.47, 1.563, 12.019], [6.585, 4.358, 9.686], [3.548, 4.322, 8.492], [1.498, 10.49, 12.639], [1.014, 5.761, 5.622], [1.995, 8.901, 10.588], [9.632, 9.608, 12.54], [2.032, 4.522, 5.921], [3.97, 6.385, 12.077], [6.584, 9.478, 10.068], [0.21, 8.219, 6.127], [8.663, 2.192, 9.544], [8.786, 9.761, 6.97], [3.653, 5.351, 9.716], [6.623, 9.384, 8.395], [3.448, 2.837, 9.14], [7.683, 5.137, 8.801], [4.396, 7.474, 13.184], [4.848, 4.446, 7.523], [6.923, 8.059, 6.045], [3.56, 4.6, 5.27], [10.344, 5.751, 9.501], [4.883, 3.957, 11.642], [0.083, 6.417, 8.034], [1.593, 10.065, 9.517], [8.781, 2.547, 7.995], [7.157, 8.041, 10.719], [9.97, 8.088, 14.972], [1.978, 8.923, 12.222], [3.464, 8.773, 12.847], [0.452, 0.403, 5.867], [2.298, 4.347, 11.762], [10.4, 6.648, 6.424], [6.131, 1.59, 6.548], [0.263, 4.216, 10.004], [8.652, 7.272, 12.86], [1.228, 3.154, 5.472], [0.736, 4.849, 11.516], [7.602, 1.926, 7.107], [0.953, 1.858, 6.434], [0.673, 6.381, 10.765], [5.069, 4.354, 5.916], [8.742, 5.866, 9.783], [5.171, 9.841, 10.639], [7.14, 2.714, 11.649], [2.431, 1.623, 7.043], [10.278, 2.245, 7.488], [0.019, 0.323, 11.915], [8.206, 1.637, 10.967], [3.51, 1.493, 8.235], [5.62, 2.829, 5.596], [5.017, 1.381, 7.701], [7.227, 7.169, 12.081], [6.47, 4.166, 11.283], [8.871, 6.285, 5.937], [3.671, 5.027, 11.304], [0.574, 0.507, 10.383], [7.275, 6.494, 6.279], [6.004, 7.689, 13.071], [9.902, 8.216, 13.39], [2.263, 4.556, 7.533], [8.531, 4.134, 7.863], [7.607, 0.173, 10.666], [10.399, 9.663, 6.8], [6.222, 5.468, 5.524], [3.064, 0.186, 9.044], [0.966, 7.875, 12.906], [7.186, 9.444, 6.86], [0.519, 0.326, 17.183], [4.051, 10.243, 24.718], [4.23, 9.22, 20.441], [9.294, 8.17, 20.607], [9.287, 2.596, 22.717], [7.547, 7.803, 24.673], [7.553, 10.246, 24.721], [5.798, 3.844, 24.301], [5.793, 2.776, 20.563], [7.55, 1.186, 23.196], [9.282, 4.516, 19.115], [7.553, 1.485, 21.033], [4.049, 2.55, 24.668], [0.539, 0.238, 19.41], [4.053, 6.43, 23.195], [9.3, 0.066, 22.907], [4.064, 5.791, 17.176], [4.048, 4.994, 24.726], [2.267, 1.581, 19.069], [2.293, 2.59, 22.715], [0.553, 4.99, 24.73], [9.295, 7.844, 22.715], [5.802, 0.067, 22.903], [7.502, 3.966, 20.855], [0.611, 5.71, 17.162], [7.587, 6.68, 21.08], [2.311, 2.9, 20.64], [6.585, 9.071, 18.567], [0.428, 6.747, 20.804], [5.803, 9.095, 24.293], [5.796, 2.594, 22.712], [4.093, 5.459, 19.372], [7.548, 4.995, 24.73], [9.326, 2.997, 20.628], [0.61, 1.471, 21.084], [0.543, 2.548, 24.671], [9.297, 3.845, 24.305], [5.916, 8.098, 20.61], [5.802, 5.314, 22.911], [2.209, 9.51, 18.978], [7.55, 6.434, 23.2], [4.007, 6.721, 21.07], [0.58, 9.263, 20.89], [2.304, 9.092, 24.293], [0.554, 6.428, 23.198], [7.719, 0.309, 19.315], [2.36, 4.238, 18.958], [2.309, 7.839, 22.708], [7.543, 2.552, 24.673], [4.057, 7.801, 24.666], [9.302, 5.318, 22.918], [2.319, 8.126, 20.554], [4.05, 1.181, 23.193], [0.677, 5.432, 19.127], [2.376, 6.806, 19.058], [7.551, 9.316, 20.864], [0.61, 4.007, 20.773], [0.559, 7.798, 24.665], [4.007, 1.448, 21.01], [2.302, 5.312, 22.908], [9.301, 9.097, 24.298], [7.277, 5.99, 17.135], [8.661, 7.141, 18.867], [0.551, 10.239, 24.724], [7.446, 5.399, 19.388], [3.898, 0.312, 19.208], [4.065, 3.987, 20.839], [2.298, 0.064, 22.904], [0.549, 1.18, 23.198], [2.299, 3.844, 24.301], [9.385, 9.562, 19.077], [5.803, 7.843, 22.708], [3.99, 6.969, 14.682], [6.975, 5.527, 11.994], [4.444, 0.604, 14.375], [9.542, 0.801, 16.071], [5.39, 6.07, 15.909], [5.763, 6.697, 19.215], [2.095, 2.862, 16.773], [3.941, 0.295, 17.156], [9.384, 1.618, 19.195], [5.782, 4.171, 19.01], [7.612, 7.985, 17.332], [8.028, 0.577, 17.178], [4.233, 1.096, 11.971], [5.8, 1.225, 19.127], [5.229, 1.119, 15.968], [5.838, 7.898, 16.289], [9.93, 2.632, 16.0], [4.545, 2.848, 16.058], [1.873, 7.971, 16.592], [9.532, 5.163, 15.15]]}, "structure_after_r2SCAN": {"cell_angstrom": [10.5, 10.5, 30.0], "elements": "O O O O O O Si O O O O Si O Si O O O O O O Si Si O O O Si O O Si Si O O Si O O O Si Si O O O Si O Si O Si O O O O O Si Si Si O O Si Si O Si O Si O Si O O O Si O O O Si O O O Hf O O O Hf Hf Hf O O O Hf Hf O O O O O O O O O O O Hf O O Hf O Hf O Hf O O Hf Hf O O Hf O O Hf Hf Hf O O O O O Hf Hf Hf O O O O O O Hf O O O Hf Hf O O Hf Hf O O O O O Te Te O Ba O O O Te O Ba O Te O O O Ba Ba", "tags": "10001101011011010100010001101011110100110100101110011000110110110010001012112222121121221212222111111221211221212112211222212111121221121112221211111111111111111111", "positions_angstrom": [[10.433, 4.77, 12.848], [0.661, 9.747, 8.245], [6.392, 0.08, 5.981], [7.056, 6.276, 7.87], [9.428, 1.609, 11.987], [6.563, 4.404, 9.689], [3.548, 4.322, 8.492], [1.472, 10.653, 12.618], [1.014, 5.761, 5.622], [1.937, 8.986, 10.612], [9.692, 9.624, 12.274], [2.032, 4.522, 5.921], [4.091, 6.709, 11.763], [6.553, 9.481, 10.056], [0.21, 8.219, 6.127], [8.647, 2.202, 9.543], [8.786, 9.761, 6.97], [3.625, 5.393, 9.662], [6.623, 9.384, 8.395], [3.448, 2.837, 9.14], [7.683, 5.137, 8.801], [4.462, 7.696, 12.978], [4.848, 4.446, 7.523], [6.923, 8.059, 6.045], [3.56, 4.6, 5.27], [10.349, 5.812, 9.524], [4.885, 4.153, 11.659], [0.083, 6.417, 8.034], [1.585, 10.119, 9.505], [8.781, 2.547, 7.995], [7.295, 8.122, 10.662], [9.902, 8.444, 14.877], [1.993, 9.094, 12.236], [3.509, 9.025, 12.811], [0.452, 0.403, 5.867], [2.348, 4.676, 11.864], [10.4, 6.648, 6.424], [6.131, 1.59, 6.548], [0.374, 4.328, 10.048], [8.723, 7.35, 12.822], [1.228, 3.154, 5.472], [0.765, 5.024, 11.558], [7.602, 1.926, 7.107], [0.953, 1.858, 6.434], [0.586, 6.537, 10.791], [5.069, 4.354, 5.916], [8.743, 5.851, 9.782], [5.1, 9.657, 10.602], [7.135, 2.835, 11.664], [2.431, 1.623, 7.043], [10.278, 2.245, 7.488], [0.028, 0.431, 11.819], [8.141, 1.71, 10.976], [3.51, 1.493, 8.235], [5.62, 2.829, 5.596], [5.017, 1.381, 7.701], [7.303, 7.273, 12.037], [6.472, 4.288, 11.298], [8.871, 6.285, 5.937], [3.712, 5.245, 11.268], [0.606, 0.65, 10.309], [7.275, 6.494, 6.279], [6.081, 7.864, 12.978], [9.93, 8.364, 13.303], [2.263, 4.556, 7.533], [8.531, 4.134, 7.863], [7.394, 0.31, 10.692], [10.399, 9.663, 6.8], [6.222, 5.468, 5.524], [3.064, 0.186, 9.044], [1.051, 8.02, 12.987], [7.186, 9.444, 6.86], [0.57, 0.61, 16.72], [4.107, 10.636, 24.252], [4.298, 9.617, 19.955], [9.347, 8.538, 20.142], [9.343, 2.99, 22.25], [7.603, 8.196, 24.206], [7.609, 10.639, 24.255], [5.854, 4.237, 23.834], [5.861, 3.143, 20.111], [7.606, 1.579, 22.729], [9.328, 4.871, 18.651], [7.636, 1.864, 20.567], [4.104, 2.943, 24.202], [0.602, 0.599, 18.917], [4.109, 6.824, 22.728], [9.356, 0.46, 22.441], [4.045, 5.965, 16.821], [4.103, 5.387, 24.26], [2.303, 1.965, 18.579], [2.349, 2.983, 22.249], [0.609, 5.383, 24.264], [9.351, 8.237, 22.249], [5.858, 0.46, 22.437], [7.553, 4.341, 20.41], [0.717, 5.926, 16.757], [7.646, 7.067, 20.613], [2.359, 3.249, 20.182], [6.582, 9.437, 18.12], [0.435, 7.105, 20.368], [5.858, 9.489, 23.827], [5.852, 2.987, 22.246], [4.142, 5.807, 18.968], [7.604, 5.388, 24.264], [9.368, 3.342, 20.16], [0.659, 1.84, 20.605], [0.599, 2.941, 24.205], [9.353, 4.238, 23.839], [5.963, 8.477, 20.15], [5.858, 5.708, 22.444], [2.313, 9.892, 18.466], [7.606, 6.827, 22.734], [4.071, 7.126, 20.614], [0.671, 9.627, 20.389], [2.36, 9.486, 23.827], [0.61, 6.821, 22.732], [7.779, 0.662, 18.854], [2.416, 4.6, 18.567], [2.365, 8.232, 22.242], [7.598, 2.945, 24.207], [4.113, 8.194, 24.2], [9.357, 5.711, 22.452], [2.42, 8.54, 20.085], [4.106, 1.574, 22.727], [0.732, 5.772, 18.754], [2.403, 7.171, 18.638], [7.602, 9.694, 20.396], [0.648, 4.367, 20.336], [0.614, 8.192, 24.199], [4.047, 1.814, 20.517], [2.357, 5.705, 22.442], [9.357, 9.49, 23.832], [7.302, 6.273, 16.727], [8.671, 7.523, 18.379], [0.607, 10.632, 24.258], [7.5, 5.762, 18.947], [3.95, 0.727, 18.708], [4.132, 4.349, 20.416], [2.354, 0.457, 22.438], [0.605, 1.573, 22.732], [2.355, 4.237, 23.834], [9.442, 9.923, 18.63], [5.858, 8.236, 22.242], [3.966, 7.033, 14.373], [7.025, 5.641, 11.979], [5.302, 0.958, 14.11], [9.597, 1.041, 15.619], [5.387, 6.218, 15.584], [5.808, 7.051, 18.764], [2.097, 3.389, 16.275], [4.082, 1.024, 16.66], [9.434, 1.975, 18.704], [5.835, 4.515, 18.55], [7.532, 8.313, 16.878], [8.07, 0.82, 16.695], [4.446, 1.147, 11.866], [5.882, 1.601, 18.685], [5.465, 1.923, 15.676], [5.722, 8.063, 15.987], [9.902, 2.872, 15.625], [4.446, 3.421, 15.225], [1.889, 8.207, 16.183], [9.396, 5.338, 15.097]]}, "run_times": ["melt and quench of 2 cells with the learned potential PET-MAD, 64 runs (164 atoms): 2,436 to 5,922 s each on 4 vCPUs (AMD EPYC, Intel Xeon).", "r²SCAN relaxation, 127 runs (164 atoms): 134 to 1,048 s each on 16 vCPUs (AMD EPYC, Intel Xeon).", "HSE06 single point, 4 runs (164 atoms): 400 to 877 s each on 16 vCPUs (AMD EPYC, Intel Xeon)."]}